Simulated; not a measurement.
{"formula": "Na6GaF12", "space_group": "R-3", "property": "relaxed structure and formation energy", "method": {"name": "r²SCAN", "program": "dft", "known_error": "On oxides and halides in our tests, it missed measured formation enthalpies by 0.07 eV per atom and volumes by 1% on average. Its competing phases and elements may have used any of our builds. Put on one zero, their energies agreed within 0.13 meV per atom in nine of ten, but about one magnetic run in fifty ended in another state."}, "notes": ["A learned potential took the relaxation's first steps, and DFT finished it. No distortion of lower symmetry was looked for, except any that an order of spins or orbitals brings, so the crystal may be unstable against one.", "The hull is built from a list of measured and predicted phases of these elements, in the same method. Most of those were relaxed by a learned potential and then loosely by DFT, which in a few left the potential's cell as it was.", "A label such as F1 counts that element's sites, in the structure's order.", "The formation energy is relative to bcc Na, α-Ga and F₂ molecules.", "Our list of phases has no other structure of this formula, so none was compared.", "Where the moments lie on non-metals, the gap in r²SCAN can be far narrower than a hybrid functional's.", "r²SCAN can choose the wrong magnetic order, or give one to a crystal that really has none."], "values": {"formation_energy_eV_per_atom": -2.5, "energy_above_hull_meV_per_atom": 31, "cohesive_energy_eV_per_atom": 3.54, "band_gap_eV": 1.31, "gap_is_direct": true, "least_direct_gap_eV": 1.31, "density_g_per_cm3": 2.92, "volume_Å3_per_atom": 13.03, "magnetic_order": "ferromagnetic", "kind_of_order_is_decided_in_this_method": true, "net_moment_μB_per_formula_unit": 3.0, "dimensions_of_bonding": 3, "is_polar": false, "nearest_neighbours_Å": {"Ga–F": 1.9, "F–F": 1.98, "Na–F": 2.24}, "neighbours": {"Na": "7 F at 2.24 to 2.43 Å", "Ga": "6 F at 1.90 Å [GaF₆ octahedron, angles 86 to 94°]", "F1": "1 Ga at 1.90 Å and 3 Na (1 at 2.24, 1 at 2.29 and 1 at 2.37 Å)", "F2": "1 F at 1.98 Å and 4 Na at 2.29 to 2.43 Å"}, "shortest_distances_of_other_pairs_Å": {"Na–Ga": 3.31, "Na–Na": 3.32}, "lowest_mixture_of_other_formulas": [{"formula": "Na3GaF6", "space_group": "P2_1/c", "share_of_atoms": 0.526, "formation_energy_eV_per_atom": -3.024, "structure_is_by_analogy": true}, {"formula": "NaF", "space_group": "Fm-3m", "share_of_atoms": 0.316, "formation_energy_eV_per_atom": -2.951, "structure_is_from": "the Materials Project"}, {"formula": "F2", "space_group": "C2/c", "share_of_atoms": 0.158, "formation_energy_eV_per_atom": -0.048, "structure_is_from": "the Materials Project"}], "energy_above_that_mixture_meV_per_atom": 31}, "structure": {"cell": {"a": 9.693, "c": 9.13}, "sites": [["Na", "18f", 0.0564, 0.474, 0.3256], ["Ga", "3a", 0, 0, 0], ["F", "18f", 0.0419, 0.1819, 0.8883], ["F", "18f", 0.08, 0.2497, 0.3936]], "relaxed_in": "r²SCAN", "before_relaxation": {"source": "a calculated one from the Alexandria database", "space_group": "R-3", "cell": {"a": 9.852, "c": 9.408}, "sites": [["Na", "18f", 0.0585, 0.4764, 0.3286], ["Ga", "3a", 0, 0, 0], ["F", "18f", 0.0411, 0.1819, 0.8898], ["F", "18f", 0.0813, 0.2496, 0.3955]]}}, "notes_on_the_results": {"notes": ["Through its 7 F, Na shares edges with 8 Na and 1 Ga, and corners with 2 Na and 1 Ga. Through its 6 F, Ga shares edges with 6 Na, and corners with 6 Na.", "The band gap is direct, at the zone-boundary point k = (0, 1, 0.5). Both edges of the gap belong to the minority spin. Here k is in the reciprocal axes of the conventional cell."]}, "run_times": {"relaxation_and_ground_state": ["The learned potential PET-MAD, first guess at the structure, which DFT may not use (19 atoms): 16 s on 4 vCPUs (AMD EPYC).", "r²SCAN single point, 8 runs: from 8 s (19 atoms, 3×3×3 k-mesh, light settings) to 25 s (38 atoms, 16 k-points, spin-polarised, light settings) on 4 vCPUs (Intel Xeon), summing to 1.9 min.", "r²SCAN single point, 8 runs (spin-polarised): from 4 s (38 atoms, 16 k-points, light settings) to 60 s (38 atoms, 80 k-points) on 16 vCPUs, summing to 2.6 min.", "r²SCAN relaxation (19 atoms, 100 k-points, spin-polarised, 7 steps): 7 s on 16 vCPUs (AMD EPYC).", "r²SCAN single point, 6 runs (19 atoms, 3×3×3 k-mesh, spin-polarised, light settings): 51 to 78 s each on 4 vCPUs (Intel Xeon), summing to 7.0 min.", "r²SCAN single point with band energies, 2 runs (19 atoms, 160 k-points, spin-polarised): 15 s (bands at 62 k-points) and 15 s (bands at 10 k-points) on 16 vCPUs (Intel Xeon).", "Together these used 88 vCPU-minutes."]}}